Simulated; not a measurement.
{"formula": "FeTi2O2(PO4)2", "space_group": "P2_1/c", "property": "pair of antisites", "of": {"defect": "Fe and Ti on each other's sites", "charge": 0}, "method": {"name": "r²SCAN+U (U = 2.5 eV on Fe and 1.4 eV on Ti) supercell, relaxed in a fixed cell", "program": "dft", "known_error": "It wasn't checked against measurement; in our tests larger cells changed it by up to 0.52 eV, and may change it by more where the two atoms aren't neighbours or leave their sites."}, "notes": ["Two nearby atoms of unlike elements, from among Fe and Ti, were exchanged in a ferromagnetic supercell of 90 atoms that repeats every 10.4 Å, and all atoms were relaxed in the fixed cell.", "Only the neutral defect was calculated, though in a crystal with a gap a charged one may cost less.", "The remaining notes are on the crystal's structure and ground state.", "In our tests on oxides, the gap in r²SCAN with a U missed measured ones by 0.5 eV on average, and was about as often too wide as too narrow.", "r²SCAN+U can choose the wrong magnetic order, or give one to a crystal that really has none."], "caution": "Some of these results are doubtful; see the notes after them.", "values": {"energy_to_exchange_two_nearby_atoms_eV": 1.34}, "structure": {"cell": {"a": 7.379, "b": 7.393, "c": 7.354, "beta": 119.22}, "sites": [["Fe", "2a", 0, 0, 0], ["Ti", "4e", 0.2668, 0.2239, 0.7911], ["P", "4e", 0.2475, 0.623, 0.9981], ["O", "4e", 0.0583, 0.7495, 0.9068], ["O", "4e", 0.2277, 0.0036, 0.3226], ["O", "4e", 0.2348, 0.1629, 1.0031], ["O", "4e", 0.2562, 0.5106, 0.1769], ["O", "4e", 0.441, 0.7409, 0.0778]], "relaxed_in": "r²SCAN+U (U = 2.5 eV on Fe and 1.4 eV on Ti)", "starting_structure": "a calculated one from the Materials Project"}, "ground_state": {"method": "r²SCAN+U", "program": "dft", "energy_above_hull_meV_per_atom": 0, "magnetic_order": "ferromagnetic", "kind_of_order_is_decided_in_this_method": false}, "notes_on_the_results": {"notes": ["Those differ slightly, which adds to the error of any difference between the runs, and can by itself fail a check.", "The pair is Fe–Ti (2.92 Å), whose exchange takes 1.34 eV.", "The mean distance to the atoms that were nearest to each site goes from 2.11 to 2.05 Å with Ti on Fe's site (6 O) and from 1.85 to 1.89 Å with Fe on Ti's site (3 O).", "The exchanged atoms' moments: Ti −0.7 μB, against +0.0 on its own site; Fe −3.8 μB, against +3.5 on its own site. Each is counted in a sphere whose size follows the atom's shortest bond, so part of a change can come from that. It changes the crystal's net moment by −10.00 μB. The crystal's gap in r²SCAN+U is 1.99 eV, and the swap leaves 1.0 electrons in it, about 0.5 eV above the valence band. Its empty levels lie down to about 0.3 eV under the conduction band, and further filled levels lie up to about 0.3 eV above the valence band.", "With a U, electrons can settle in several states. Those beside the swap weren't fully searched, and no start moved an electron between atoms, so a lower state may have been missed.", "A learned potential (PET-OMat) gave DFT its first guess, and found no other low minimum by pushing the atoms around this pair, leaving aside any in which it goes back.", "The remaining notes are on the crystal's structure and ground state.", "The magnetic order is undecided, since the lowest states are too close to rank with confidence."]}, "run_times": {"this_property": ["The learned potential PET-OMat, relaxations of a supercell with an antisite pair (90 atoms, 1 defect position): 1.9 min on 16 vCPUs (AMD EPYC).", "r²SCAN+U relaxation in a fixed cell, 2 runs (90 atoms, 8 k-points, spin-polarised): 98 s (6 steps) and 4.8 min (8 steps) on 16 vCPUs.", "r²SCAN+U single point, 4 runs (spin-polarised): from 21 s (30 atoms, 24 k-points) to 2.8 min (90 atoms, 3×3×3 k-mesh) on 16 vCPUs, summing to 6.2 min.", "r²SCAN+U single point (90 atoms, 8 k-points, spin-polarised): 9.0 min on 16 vCPUs (Intel Xeon).", "r²SCAN+U relaxation in a fixed cell (90 atoms, 8 k-points, spin-polarised, 11 steps): 52 min on 16 vCPUs (Intel Xeon).", "Together these used 20 vCPU-hours.", "Its runs, timed or not, include those on the perfect crystal."]}}